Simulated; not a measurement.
{"formula": "Ba(O2)2", "space_group": "C2", "property": "a calculation that gave no result", "of": {"calculation": "magnetocrystalline anisotropy", "settings": {"functional": "r2SCAN", "self-consistent": false}}, "method": {"name": "magnetocrystalline anisotropy, for the crystal as relaxed in r²SCAN", "program": "dft"}, "notes": ["The remaining notes are on the crystal's structure and ground state.", "Where the moments lie on non-metals, the gap in r²SCAN can be far narrower than a hybrid functional's.", "r²SCAN can choose the wrong magnetic order, or give one to a crystal that really has none."], "structure": {"cell": {"a": 8.294, "b": 4.441, "c": 4.421, "beta": 108.78}, "sites": [["Ba", "2a", 0, 0, 0], ["O", "4c", 0.1447, 0.4906, 0.7877], ["O", "4c", 0.1879, 0.2605, 0.6395]], "relaxed_in": "r²SCAN", "starting_structure": "a calculated one from the Alexandria database"}, "ground_state": {"method": "r²SCAN", "program": "dft", "energy_above_hull_meV_per_atom": 86, "magnetic_order": "antiferromagnetic"}, "notes_on_the_results": {"notes": ["The anisotropy is not settled, since second variation couldn't be solved, and self-consistent runs alone aren't made for an order of so low a symmetry. The finest k-mesh has 100 points, with a smearing of 0.05 eV."]}, "run_times": {"this_calculation": ["r²SCAN single point with force-theorem magnetic anisotropy, stopped by an error (10 atoms, 100 k-points, spin-polarised): 26 s on 16 vCPUs (AMD EPYC).", "r²SCAN single point (10 atoms, 100 k-points, spin-polarised): 16 s on 4 vCPUs (AMD EPYC).", "pymatgen, Ewald sums of magnetic dipoles: 1 s on 4 vCPUs (AMD EPYC).", "Together these used 8.1 vCPU-minutes."]}}